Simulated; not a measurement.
{"formula": "Na3USn2S6", "space_group": "C2/m", "property": "relaxed structure and formation energy", "method": {"name": "r²SCAN", "program": "dft", "known_error": "On compounds of Pa to Cm in our tests, with or without rVV10, it missed over 50 measured formation enthalpies by 0.07 to 0.08 eV per atom and 147 volumes by 2.2% on average. Its competing phases and elements may have used any of our builds. Put on one zero, their energies agreed within 0.13 meV per atom in nine of ten, but about one magnetic run in fifty ended in another state."}, "notes": ["A learned potential took the relaxation's first steps, and DFT finished it. No distortion of lower symmetry was looked for, except any that an order of spins or orbitals brings, so the crystal may be unstable against one.", "The values with spin–orbit coupling rest on a further run, with no atom moved and the spins started along c. All the others leave it out. With Pa to Cm we haven't tested the coupling's effect on the formation energy against measurement, and it can differ much between functionals and between programs.", "The hull is built from a list of measured and predicted phases of these elements, in the same method. Most of those were relaxed by a learned potential and then loosely by DFT, which in a few left the potential's cell as it was.", "In our tests the cohesive energies of Th to Cm missed by up to 1 eV per atom.", "A label such as Na1 counts that element's sites, in the structure's order.", "The formation energy is relative to bcc Na, α-U, grey Sn and orthorhombic S₈.", "Our list of phases has no other structure of this formula, so none was compared.", "A partly filled 5f shell has several states in r²SCAN, and a calculation can end in one that is up to 0.1 eV per atom above the lowest, with another gap and another ranking of the magnetic orders.", "The moments on uranium are the spins alone, without the orbital moment, which opposes the spin and is usually as large or larger. The real moments on uranium, and their order, may be quite different, or they may vanish.", "Uranium has no stable isotope, so this crystal is radioactive.", "Its gap is called direct or indirect in the zone of the magnetic cell, which is twice as large as the crystal's primitive cell and folds its bands. r²SCAN puts the filled 5f levels of uranium too high and the empty ones too low, so the real gap may be much wider than r²SCAN's.", "With spin–orbit coupling a gap in r²SCAN is usually too narrow, so it needn't be nearer the real one than the gap without.", "r²SCAN can choose the wrong magnetic order, or give one to a crystal that really has none."], "values": {"formation_energy_eV_per_atom": -1.214, "energy_above_hull_meV_per_atom": 26, "cohesive_energy_eV_per_atom": 3.96, "band_gap_eV": 0.98, "gap_is_direct": true, "least_direct_gap_eV": 0.98, "density_g_per_cm3": 4.31, "volume_Å3_per_atom": 23.63, "magnetic_order": "antiferromagnetic", "kind_of_order_is_decided_in_this_method": true, "net_moment_μB_per_formula_unit": 0.0, "formation_energy_with_spin_orbit_eV_per_atom": -1.217, "band_gap_with_spin_orbit_eV": 0.84, "dimensions_of_bonding": 3, "is_polar": false, "nearest_neighbours_Å": {"U–S": 2.64, "Sn–S": 2.85, "Na–S": 2.87}, "neighbours": {"Na1": "6 S (4 at 2.87 and 2 at 3.11 Å) [NaS₆ octahedron, angles 83 to 97°]", "Na2": "6 S (2 at 2.89, 2 at 2.94 and 2 at 3.04 Å) [NaS₆ octahedron, angles 81 to 94°]", "U": "6 S (2 at 2.64 and 4 at 2.65 Å) [US₆ octahedron]", "Sn": "6 S (2 at 2.85, 2 at 2.88 and 2 at 2.89 Å) [SnS₆ octahedron, angles 79 to 96°]", "S1": "1 U at 2.64 Å, 2 Sn at 2.85 Å and 3 Na (2 at 2.94 and 1 at 3.11 Å)", "S2": "1 U at 2.65 Å, 3 Na (1 at 2.87, 1 at 2.89 and 1 at 3.04 Å) and 2 Sn at 2.88 and 2.89 Å"}, "shortest_distances_of_other_pairs_Å": {"Na–Sn": 3.98, "Na–U": 4.0}, "lowest_mixture_of_other_formulas": [{"formula": "Na2US3", "space_group": "C2/m", "share_of_atoms": 0.5, "formation_energy_eV_per_atom": -1.719, "structure_is_from": "the Materials Project"}, {"formula": "SnS", "space_group": "Pnma", "share_of_atoms": 0.25, "formation_energy_eV_per_atom": -0.488, "structure_is_from": "the Materials Project"}, {"formula": "Na2SnS3", "space_group": "C2/c", "share_of_atoms": 0.25, "formation_energy_eV_per_atom": -1.033, "structure_is_by_analogy": true}], "energy_above_that_mixture_meV_per_atom": 26}, "structure": {"cell": {"a": 7.119, "b": 12.343, "c": 6.885, "beta": 110.37}, "sites": [["Na", "2a", 0, 0, 0], ["Na", "4g", 0, 0.3279, 0], ["U", "2d", 0, 0.5, 0.5], ["Sn", "4h", 0, 0.1654, 0.5], ["S", "4i", 0.2672, 0, 0.7255], ["S", "8j", 0.2314, 0.3457, 0.73]], "relaxed_in": "r²SCAN", "before_relaxation": {"source": "a calculated one from the Alexandria database", "space_group": "C2/m", "cell": {"a": 7.149, "b": 12.396, "c": 6.94, "beta": 110.33}, "sites": [["Na", "2a", 0, 0, 0], ["Na", "4g", 0, 0.3281, 0], ["U", "2d", 0, 0.5, 0.5], ["Sn", "4h", 0, 0.1656, 0.5], ["S", "4i", 0.268, 0, 0.7238], ["S", "8j", 0.2303, 0.3462, 0.7285]]}}, "notes_on_the_results": {"notes": ["Through its 6 S, each Na shares edges with 6 Na, 2 U and 4 Sn, and corners with 2 U and 4 Sn. Through its 6 S, U shares edges with 6 Na and 6 Sn, and corners with 6 Na. Through its 6 S, Sn shares edges with 6 Na, 3 U and 3 Sn, and corners with 6 Na."]}, "run_times": {"relaxation_and_ground_state": ["The learned potential PET-OMat, first guess at the structure, which DFT may not use (12 atoms): 10 s on 4 vCPUs (AMD EPYC).", "r²SCAN single point, 5 runs (12 atoms): from 14 s (80 k-points, light settings) to 30 s (36 k-points, spin-polarised) on 4 vCPUs (Intel Xeon), summing to 1.9 min.", "r²SCAN single point, 9 runs (spin-polarised): from 9 s (12 atoms, 135 k-points) to 53 s (24 atoms, 80 k-points) on 16 vCPUs, summing to 3.2 min.", "r²SCAN relaxation, 2 runs (12 atoms, spin-polarised): 19 s (80 k-points, 2 steps) and 62 s (36 k-points, 6 steps) on 16 vCPUs.", "r²SCAN single point with band energies, 3 runs (24 atoms, spin-polarised): from 27 s (24 k-points, bands at 11 k-points) to 1.7 min (80 k-points, bands at 78 k-points) on 16 vCPUs, summing to 2.8 min.", "r²SCAN+SOC single point with band energies, 2 runs (24 atoms, 24 k-points): 45 s (bands at 11 k-points) and 80 s (with a search for the band edges over many further k-points) on 16 vCPUs.", "Together these used 2.6 vCPU-hours."]}}